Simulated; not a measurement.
{"formula": "BaY2CuO5", "space_group": "Pnma", "property": "relaxed structure and ground state", "method": {"name": "PBE0", "program": "dft", "in_general": "The crystal is relaxed with density functional theory in a plane-wave PAW code, using PBE0, a hybrid functional with a quarter of exact exchange, with spin. DFT starts from a learned potential's guess (PET-MAD or PET-OMat) where that lies near the starting structure, and from the starting structure too where the guess goes far. A few collinear magnetic orders are tried wherever a moment survives, and the relaxation keeps the starting symmetry unless such an order lowers it. All this is at 0 K, for perfectly ordered crystals, without zero-point energy, spin–orbit coupling, a Hubbard U or long-range dispersion forces. Here r²SCAN relaxes each crystal first and searches its magnetic orders. PBE0 then relaxes it again on a coarser k-mesh, and its energy is corrected to the usual mesh by the change that r²SCAN shows between the two. In HSE06, where we tested it, that leaves an error of about 2 meV per atom in an insulator, and up to 20 in a metal. Where both functionals give a crystal no moments and a gap of over 0.15 eV, and r²SCAN shows that the coarser mesh displaces its structure, that is corrected in the same way."}, "structure": {"cell": {"a": 12.139, "b": 5.648, "c": 7.155}, "sites": [["Ba", "4c", 0.0953, 0.25, 0.0687], ["Y", "4c", 0.2124, 0.25, 0.6148], ["Y", "4c", 0.4263, 0.25, 0.8957], ["Cu", "4c", 0.3398, 0.25, 0.2844], ["O", "4c", 0.4005, 0.25, 0.5815], ["O", "8d", 0.0683, 0.5072, 0.663], ["O", "8d", 0.2281, 0.0047, 0.355]], "relaxed_in": "PBE0", "starting_structure": "a measured one from the Crystallography Open Database", "before_relaxation": {"space_group": "Pnma", "cell": {"a": 12.179, "b": 5.659, "c": 7.132}, "sites": [["Ba", "4c", 0.0952, 0.25, 0.0698], ["Y", "4c", 0.2118, 0.25, 0.6163], ["Y", "4c", 0.4261, 0.25, 0.8958], ["Cu", "4c", 0.3406, 0.25, 0.2873], ["O", "4c", 0.3996, 0.25, 0.5801], ["O", "8d", 0.0675, 0.5072, 0.6655], ["O", "8d", 0.2276, 0.0044, 0.3562]]}}, "values": {"volume_Å3_per_atom": 13.63, "density_g_per_cm3": 6.21, "formation_energy_eV_per_atom": -2.853, "band_gap_eV": 4.57, "least_direct_gap_eV": 4.57, "magnetic_order": "antiferromagnetic", "net_spin_moment_μB_per_formula_unit": 0.0, "largest_atomic_spin_moment_μB": 0.71}, "measured": ["Measured at 293 K: a = 12.179 Å, b = 5.659 Å and c = 7.132 Å (Hsu et al., Acta Crystallographica B, 1996; COD 2101545). The relaxed volume is 0.2% smaller. In the measured cell, the relaxed fractional coordinates put every atom within 0.03 Å of its measured place."], "notes_on_the_results": {"notes": ["Relaxed BaY₂CuO₅: space group Pnma, 36 atoms in the primitive cell, 13.63 Å³ per atom, 6.21 g/cm³", "Neighbours: Ba has 11 O at 2.60 to 3.26 Å and 2 Cu at 3.27 and 3.35 Å. Y1 has 7 O (3 at 2.30, 2 at 2.33 and 2 at 2.36 Å). Y2 has 7 O at 2.27 to 2.38 Å and 1 Cu at 2.97 Å. Cu has 5 O (2 at 1.97, 2 at 2.00 and 1 at 2.25 Å) and 2 Y at 2.83 and 2.97 Å [CuO₅ square pyramid]. O1 has 1 Cu at 2.25 Å, 2 Y at 2.27 and 2.30 Å and 3 Ba (1 at 2.60 and 2 at 2.83 Å). O2 and O3 have 1 Cu at 1.97 to 2.00 Å, 3 Y at 2.29 to 2.38 Å and 2 Ba at 2.95 to 3.26 Å. The shortest Y–Y distance is 3.28 Å, Ba–Y 3.55 Å and Ba–Ba 3.78 Å.", "Formation energy: −2.853 eV per atom, from bcc Ba (space group Im-3m), hcp Y (space group P6_3/mmc, ferromagnetic in the lowest state that our search found in PBE0, unlike the real metal), fcc Cu (space group Fm-3m) and O₂ molecules.", "Magnetism: antiferromagnetic, with no net moment. Spins are opposed in half of the Cu–Cu pairs at 5.05 Å and in all at 5.65 Å. The spins form alternating (011) layers, 4.4 Å apart. The moments within atomic spheres, whose radii are about 0.4 of each atom's shortest bond and so grow with it, are Cu ±0.71, O2 ±0.07, O3 ±0.07 μB. r²SCAN searched the magnetic orders from 14 collinear starts, and its best with opposed spins was then relaxed in PBE0, as were parallel spins. In PBE0 it lies 6.0 meV per Cu below them. The hybrid's coarser k-mesh shifts r²SCAN's own difference between the two by 7 meV per Cu, and may shift the hybrid's by much of that. So that difference isn't given as the energy between orders. In r²SCAN itself, the best order with opposed spins lies 8.9 meV per Cu below parallel spins.", "r²SCAN had relaxed the crystal to 13.68 Å³ per atom.", "Band gap (PBE0): 4.57 eV, direct. That is in the zone of the magnetic cell, which is twice as large as the crystal's primitive cell and folds its bands. On this structure r²SCAN's gap is 1.62 eV, and direct."]}, "run_times": {"this_calculation": ["The learned potential PET-MAD, first guess at the structure, which DFT may not use (36 atoms): 17 s on 4 vCPUs (AMD EPYC).", "r²SCAN single point, 18 runs (spin-polarised): from 12 s (36 atoms, 24 k-points, light settings) to 2.4 min (72 atoms, 48 k-points) on 16 vCPUs, summing to 9.3 min.", "r²SCAN single point, 7 runs (36 atoms): from 20 s (18 k-points, light settings) to 54 s (18 k-points, spin-polarised, light settings) on 4 vCPUs (Intel Xeon), summing to 4.2 min.", "r²SCAN relaxation (36 atoms, 40 k-points, spin-polarised, 6 steps): 25 s on 16 vCPUs (AMD EPYC).", "PBE0 single point (72 atoms, 3 k-points, spin-polarised): 32 s on 32 vCPUs (AMD EPYC).", "PBE0 single point (36 atoms, 6 k-points, spin-polarised): 59 s on 16 vCPUs (AMD EPYC).", "PBEsol+U single point, 4 runs (spin-polarised): from 17 s (36 atoms, 6 k-points) to 45 s (72 atoms, 4 k-points) on 4 vCPUs (Intel Xeon), summing to 1.9 min.", "PBEsol+U search for the lowest filling of the orbitals, 2 runs (spin-polarised, light settings): 22 s (36 atoms, 6 k-points) and 69 s (72 atoms, 4 k-points) on 4 vCPUs (Intel Xeon).", "PBE0 single point (72 atoms, 3 k-points, spin-polarised): 6.0 min on 32 vCPUs (AMD EPYC).", "PBE0 single point (36 atoms, 6 k-points, spin-polarised): 2.4 min on 16 vCPUs (AMD EPYC).", "PBE0 relaxation (72 atoms, 3 k-points, spin-polarised, 5 steps): 99 s on 32 vCPUs (AMD EPYC).", "PBE0 relaxation (36 atoms, 6 k-points, spin-polarised, 5 steps): 3.0 min on 16 vCPUs (AMD EPYC).", "r²SCAN single point with band energies, 3 runs (72 atoms, 48 k-points, spin-polarised): from 95 s (bands at 23 k-points) to 9.4 min (bands at 55 k-points) on 16 vCPUs, summing to 13 min.", "PBE0 single point with band energies (72 atoms, 4 k-points, bands at 2 k-points, spin-polarised): 1.9 min on 32 vCPUs (AMD EPYC).", "Together these used 14 vCPU-hours."]}}